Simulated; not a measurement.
{"step": "CHNH* → CNH* + H*", "face": "Pt(111)", "about": "Part of a network of reactions for the thermal atomic layer deposition of Pt on itself. The slab was cut from the crystal at rev-vdW-DF2's lattice (a = 3.954 Å), and is 6.8 Å thick, with its lowest 50% of atoms held. In rev-vdW-DF2's tests of this slab with Cl, CO and an adatom, a finer k-mesh than the energies' moved an energy of adsorption by up to 0.02 eV (1.5%), a wider cell (where the site was the same) by 0.03 eV (1.7%), and more held layers by 0.04 eV (2.7%), where the percentages are of those energies' mean size.", "method": "Plane-wave PAW DFT in our DFT code. rev-vdW-DF2 made the structures and vibrations, from starts that learned potentials proposed, and r²SCAN+rVV10, optB88-vdW and RPBE are single points on those structures. optB88-vdW is close kin to rev-vdW-DF2, so their agreement shows little, and RPBE has no dispersion, so it binds large fragments too weakly. A star marks what is adsorbed. Each fragment is alone in its cell on a clean face, where a film that grows is crowded and rough. Energies are electronic, with no zero-point energy unless they say so. The slab is Pt76, with its lowest 38 atoms held, in a cell of 1.29 nm² by 25 Å, with a dipole correction. Its k-mesh is 2×2 shifted for structures and 3×3 shifted for energies, which are extrapolated from a Gaussian smearing of 0.2 eV. Each energy had a search for lower electronic states. rev-vdW-DF2's also tested for a magnet, and the other methods have spin only where it found one. Wavenumbers are with the slab held still, so by the reduced mass the stretch of a bond to one of its atoms is too low, by up to about half where that atom is much the lighter. Reactants and products are each at their lowest found, and apart, from runs that aren't among those timed here. Atoms count as bonded within 1.22 times the sum of their covalent radii plus 0.1 Å, and hollows of different stacking aren't told apart.", "search": "The learned potential PET-MAD began 18 scans and 40 guesses with the bonds half made, and refined the lowest, which it also tried at 24 other places. Another learned potential climbed from 32 copies of the lowest tops. DFT tried 2 of the lowest paths, and a lower one may exist. Moves between sites and conformers are taken to be faster than the step. One calculator jumped between all these structures, which is the likely cause of any warning on its trajectory's energy.", "known_errors": ["Against 15 barriers of small molecules on Ru, Rh, Ir and NiAl, derived from measurements (three are those of functionals that match molecular beams, one of them RPBE), the mean absolute error was 0.41 eV (46% of the mean size) in rev-vdW-DF2, 0.50 (55%) in r²SCAN+rVV10, 0.35 (39%) in optB88-vdW and 0.16 (18%) in RPBE. On average rev-vdW-DF2 put the 7 from the gas 0.56 eV (77%) too low, the 5 splittings on the surface 0.29 eV (31%) too low and the 3 recombinations 0.28 eV (22%) too high. In rev-vdW-DF2, 29 differences between them of over 0.2 eV (0.87 on average) were 58% off, and 86% had the right sign. So rev-vdW-DF2 missed our pass mark (0.2 eV and 25%, with differences under 50% off and 85% right in sign). RPBE met it. Trends between faces are barely tested. No measured case had a halogen, a precursor or a large ligand, or was on Mo or a silicide.", "A random 162 steps were searched again on PET-MAD alone, about three times as hard and from another seed. In rev-vdW-DF2 its top was over 0.1 eV lower (about 14% of a typical barrier) in 24, and that much higher in 11. Only 10 of the lower ones were converged saddles that lead to the products, and those were at most 0.5 eV lower.", "As a test of the program alone, VASP made r²SCAN+rVV10 single points on the same structures for 1099 steps of smaller fragments without spin. Its barriers differed from our DFT code's by a mean 0.004 eV (0.6% of their mean size), and by at most 0.03."], "outcome": "The top is a saddle that was converged on DFT's forces, with a negative curvature along its mode. DFT relaxations from its two sides gave the structures before and after it. Those could stop at 0.05 eV/Å, so either may be a shelf and no true minimum.", "top_above_the_reactants_eV": {"rev-vdW-DF2": 1.0, "r²SCAN+rVV10": 0.88, "optB88-vdW": 1.11, "RPBE": 1.09, "range": "0.23 eV, 23% of their mean size (0.23 eV without RPBE)"}, "reaction_energy_eV": {"rev-vdW-DF2": 0.05, "r²SCAN+rVV10": 0.01, "optB88-vdW": 0.13, "RPBE": 0.0, "range": "0.13 eV, of values near zero (0.12 eV without RPBE)", "signs": "too near zero to tell"}, "rates": {"about": "By transition-state theory, at kT/h over the highest in free energy of the top and the two sides, with no tunnelling, diffusion or count of equivalent paths. Where two fragments meet, a constant is per site, and is to be multiplied by both coverages. The adsorbate's atoms vibrate harmonically on a rigid slab, with imaginary modes and those under 50 cm⁻¹ raised to that, which understates the entropy of what is loosely bound.", "°C": [200, 300, 400], "forward": {"rev-vdW-DF2_zero_point_change_to_the_top_eV": -0.17, "rev-vdW-DF2_prefactor_over_the_top_at_300_°C_per_s": "7.9e+12", "log10_rate_constant_per_s": {"rev-vdW-DF2": [4.0, 5.6, 6.8], "r²SCAN+rVV10": [5.2, 6.6, 7.6], "optB88-vdW": [2.7, 4.6, 5.9], "RPBE": [3.0, 4.8, 6.0], "range": [2.5, 2.0, 1.7], "range_without_RPBE": [2.5, 2.0, 1.7]}}, "backward": {"rev-vdW-DF2_zero_point_change_to_the_top_eV": 0.07, "rev-vdW-DF2_prefactor_over_the_top_at_300_°C_per_s": "1.2e+12", "log10_rate_constant_per_s": {"rev-vdW-DF2": [1.4, 3.2, 4.5], "r²SCAN+rVV10": [2.1, 3.8, 5.0], "optB88-vdW": [0.9, 2.8, 4.2], "RPBE": [-0.2, 1.9, 3.4], "range": [2.3, 1.9, 1.6], "range_without_RPBE": [1.2, 1.0, 0.8]}}}, "in_rev-vdW-DF2": {"apart": {"CHNH*": "C to 1 Pt; N to 1 Pt", "CNH*": "C to 3 Pt", "H*": "H to 3 Pt"}, "along_the_path": {"before": {"eV_against_the_top_on_the_structures_mesh": -0.9, "parting_C1–H2_Å": 1.1, "bonded": "C to 2 Pt; N to 1 Pt"}, "top": {"eV_against_the_top_on_the_structures_mesh": 0.0, "parting_C1–H2_Å": 1.4, "bonded": "C to 3 Pt; H to 1 Pt; N to 1 Pt"}, "after": {"eV_against_the_top_on_the_structures_mesh": -0.62, "parting_C1–H2_Å": 2.53, "bonded": "C to 3 Pt; H to 1 Pt; N to 1 Pt"}}, "at_the_top": {"bonds_to_the_slab_Å": {"C1–Pt(s)": [1.98, 2.14, 2.27], "H2–Pt(s)": [1.69], "N3–Pt(s)": [2.18]}, "own_bonds_Å": {"C1–H2": 1.4, "C1–N3": 1.31, "N3–H4": 1.03}, "bader_charge_e": -0.17, "bader_charges_e": {"C1": 0.38, "H2": 0.06, "N3": -1.01, "H4": 0.4}, "work_function_eV": {"clean": 5.95, "with_it": 5.57}, "d_band_centre_of_the_bonded_atoms_when_clean_eV": -2.18, "largest_move_of_a_slab_atom_Å": 0.21, "wavenumbers_cm-1": "649i 190 244 333 434 484 693 754 1032 1376 1752 3350", "structure_Å": "C1 0.00 0.00 1.30; H2 -0.32 -1.30 1.69; N3 -0.58 0.89 2.06; H4 -1.36 0.57 2.64; Pt(s) -0.78 -1.60 0.10; Pt(s) -1.18 1.49 0.05; Pt(s) 1.57 0.20 0.10"}}, "run_times": ["a search for a fragment's poses with the learned potential PET-MAD (80 atoms): 195 s on 16 vCPUs (AMD EPYC).", "a search for a step's saddles with the learned potential PET-MAD (80 atoms): 1,129 s on 16 vCPUs (AMD EPYC).", "rev-vdW-DF2 search for a saddle and its ends in our DFT code, with the learned potential PET-MAD choosing the steps (80 atoms): 3,740 s on 16 vCPUs (Intel Xeon).", "rev-vdW-DF2 relaxation of a slab in our DFT code (76 atoms): 85 s on 16 vCPUs (Intel Xeon).", "rev-vdW-DF2 single point on a slab in our DFT code, with a search for lower electronic states, 3 runs (76 to 80 atoms): 26 to 695 s each on 16 vCPUs (AMD EPYC).", "r²SCAN+rVV10 single point on a slab in our DFT code, with a search for lower electronic states, 2 runs (76 to 80 atoms): 201 to 277 s each on 16 vCPUs (AMD EPYC).", "optB88-vdW single point on a slab in our DFT code, with a search for lower electronic states, 2 runs (76 to 80 atoms): 106 to 182 s each on 16 vCPUs (AMD EPYC, Intel Xeon).", "RPBE single point on a slab in our DFT code, with a search for lower electronic states, 2 runs (76 to 80 atoms): 65 to 88 s each on 16 vCPUs (AMD EPYC, Intel Xeon).", "searches for saddles and their ends with a learned potential, and not DFT (80 atoms): 16 s on one shared H100.", "rev-vdW-DF2 force constants of an adsorbate by finite differences in our DFT code (80 atoms): 1,090 s on 16 vCPUs (Intel Xeon)."]}